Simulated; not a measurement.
{"title": "A matched pair for the selective deposition of HfO₂: Hf(NMe₂)₄, with Si(nPr)(OMe)₃ as the inhibitor, on Co(0001) and on HfO₂", "precursor": "Hf(NMe₂)₄ [tetrakis(dimethylamido)hafnium]", "inhibitor": "Si(nPr)(OMe)₃ [trimethoxy(propyl)silane]", "co-reactant": "H₂O [water]", "series": ["Selective deposition: Hf(NMe₂)₄ [tetrakis(dimethylamido)hafnium], after Si(nPr)(OMe)₃ [trimethoxy(propyl)silane], on two surfaces. The first is each member in turn, and the second is amorphous HfO₂ with 6.7 OH per nm²", "Selective deposition: Hf(NMe₂)₄ [tetrakis(dimethylamido)hafnium], after each inhibitor, on two surfaces. The first is bare Co(0001), and the second is amorphous HfO₂ with 6.7 OH per nm²"], "method": "Plane-wave PAW DFT, on periodic slabs. Learned potentials quenched any glass and proposed the poses and paths, and r²SCAN+rVV10 refined the lowest, so it gives the structures, bond lengths and charges. The other functionals' energies are single points on those structures, with hybrids only where the slab has a gap. A lower pose or path may exist, and only a few sorts of first reaction were searched. On a layer those were up to three sorts at what is left of the surface, and one attack on the inhibitor.", "known_errors": "Such calculations failed our test of whether they predict a measured selectivity. A kinetic rule, which we fixed beforehand, turned their energies into a call of growth on one surface, on the other, or with no selectivity. It was right for 22 of 50 published cases (44%), where always saying “no selectivity” is right for 25. Of the 25 selective cases it got 6 and had 3 backwards, and it called 9 of the other 25 selective. Where all the functionals agreed it was right for 19 of 38. On 24 further cases it got 11, as does that same guess. This tests the slabs, the energies and that rule together, and says nothing of any one energy's accuracy. The simpler comparisons of rates that are given here weren't tested themselves, and neither they nor the methods' agreement should be read as a forecast of whether or where a film grows. Each surface is one small, ideal patch, which is taken to stay as it is. A rate is that of the most reactive site that was found, however scarce, so a face with few such sites can seem as reactive as one with many. Steps, grain boundaries, dirt, later reactions, the precursor's decomposition in the gas and the growth of nuclei are left out, so a ratio of first steps' rates isn't a film's selectivity. This method's transition states missed our check against measurements: r²SCAN+rVV10 put 18 of 19, mostly of small molecules on silicon and metals, lower against the gas than experiments do, and was off by 0.38 eV on average (76% of their mean size, or 3.7 decades in a rate at 250 °C), and rev-vdW-DF2 by 0.30 eV (59%). A second check judged r²SCAN+rVV10's mean errors by pass marks that we fixed beforehand. Its measurements are mostly of small molecules, and its desorptions mostly of weakly bound ones, near 200 K. The 55 free-energy barriers to desorption from metals were 22% off, mostly too high, which passes, but is no better than guessing one value for all (rev-vdW-DF2 was 30% off, mostly too low, and misses). Without Au and Ag r²SCAN+rVV10's error is 32%, which would miss. The 31 on bare oxides and graphite were 18% off, which passes (rev-vdW-DF2 was 29% off, and misses). The 20 prefactors of desorption were 1.5 decades off, mostly too high, which only just passes, but is no better than guessing one value for all. The 16 free-energy barriers to a first reaction on metals were 26% off, mostly too low, which misses (rev-vdW-DF2 was 26% off, mostly too low, and misses). The 14 free-energy barriers to a layer's decomposition on metals were 51% off, mostly too high, which misses, and is no better than guessing one value for all (rev-vdW-DF2 was 50% off, and misses). The worst was four times too high, in a perfect layer that left its fragments no free site, and 3 more layers gave no value. The 10 chances that a precursor reacts at a collision were 4.2 decades off, too high in 8, which misses, and is no better than guessing one value for all (rev-vdW-DF2 was 4.0 decades off, too high in 8, and misses). About half of those references are our estimates from the dose that saturates a face, whereas the calculation is for its best site. The 12 chances that H₂ or CH₄ reacts at a collision with a metal were 1.6 decades off, too high in 12, which passes (rev-vdW-DF2 was 1.0 decades off, too high in 10, and passes). The 43 full layers' densities were 27% off, which misses. On metals the outcome was right for 42 of 43 molecules that react on heating, and 18 of 27 that leave whole, which misses. Another 5 of its slowest cases hadn't ended. No rate was checked for a precursor of Mo, Ru or Hf, on a native oxide, or for any precursor on a layer.", "definitions": "Energies are electronic ones, in eV, with no zero-point term. A binding energy, a top and a reaction energy count from the surface and the molecule apart, and are negative where they lie lower. A reaction's top is its highest saddle, or what stands in for one, and its products may lie higher still. Its barrier is that top above the whole molecule's bound state, as it's given. No barrier was searched between that state and the gas or a path's start, so the desorption barrier is taken as the binding's size. A reaction's values are those of the site where its path was followed, and its product may lie lower at another. A table of the fastest reaction's rates takes each method's own fastest at each temperature. But on a layer each reaction's way in from the gas was followed too, and gives the top where it's the harder step. A layer's loss counts from the intact layer, with any co-reactant apart. It's that of one of the better-held molecules, so a weaker one may go sooner, and the last ones later. A method that has no value for it is given r²SCAN+rVV10's in the fates. Those and the uptakes are a freshly dosed layer's, before any co-reactant. A star marks what is bound to the surface, and ·H a molecule or ligand that has taken up a hydrogen.", "rates": {"about": "Rates are by transition-state theory, from each named method's energies on r²SCAN+rVV10's structures, with a value for each temperature. The spread is the range of the methods' logarithms. rev-vdW-DF2 and optB88-vdW are close kin, so their agreement shows little. Gases are ideal, with their translation, rigid rotation, symmetry number and spin. Calculated vibrations are r²SCAN+rVV10's harmonic ones, of the whole molecule and of the surface's light atoms that it engages. A small imaginary one counts as real, and any under 50 cm⁻¹ is raised to that. Estimated vibrations come from a rule of ours, which turns a gas's rigid motions into soft vibrations and is fitted to calculated ones, so their prefactors are only typical ones. On 919 calculated states, most of them outside that fit, it misses the free energy's thermal part by 12% on average (about 13-fold in a rate at 280 °C), and by far more with bulky ligands, so it's shifted to match a like calculated state where there is one. For a bulky precursor that is bonded or reacting on an insulator's layer, that shift instead comes from fits of ours to how tightly its structure is held, made on about 4,000 calculated states. With each face left out in turn, they miss those states' thermal part by 5% on average (about threefold in a rate at 250 °C). They're less sure in the most crowded states, and at a top that is no saddle. On a conductor's layer the same fits are used, and are less sure, since they were made on insulators. They're corrected there by half of their mean miss on the clean face, for that precursor or else for others. Every site is taken to cover 0.2 nm², to match the calculated one, to ignore its neighbours and to trap each molecule that strikes it while it's empty. Desorption follows from that by detailed balance. “At once” marks a constant over kT/h, about 10¹³ s⁻¹, where this theory fails and no spread is given. A reaction's rate is how fast an unreacted site is converted for good, if that were its only reaction. A product can fall back until its by-product leaves, or until a further step uses it up, which is assumed to take a second. Only the time that a site spends unreacted is counted, so a rate can exceed that step's. A layer's group that leaves as a molecule counts as lost only once it's in the gas. An H atom that splits off an arriving molecule on a metal is assumed not to return. The rate includes the wait for a molecule, so it can't exceed the collisions, and methods that all reach that limit may still differ on the barrier. Tunnelling, other conformers and a weakly bound molecule's free gliding are left out, so the spread isn't the whole error. These are single steps on an ideal face, and not rates of growth.", "celsius": [150, 250, 350], "pressures_Pa": {"precursor": 10, "inhibitor": 100, "co-reactant": 100}}, "surfaces": {"Co(0001)": {"is": "bare Co(0001)", "work_function_eV": {"r²SCAN+rVV10": 5.1}}, "HfO₂": {"is": "amorphous HfO₂ with 6.7 OH per nm²", "note": "This is one patch of 1.2 nm² of one glass, whose sites differ from each other and from other patches'.", "slab's_band_edges_from_the_vacuum_eV": {"r²SCAN+rVV10": {"highest_filled": -5.69, "lowest_empty": -1.4}, "HSE06-D3(BJ)": {"highest_filled": -6.39, "lowest_empty": -1.07}}}}, "precursor_on_the_clean_surfaces": {"HfO₂": {"cell": "1.19 nm², 105 atoms before the gas, 1×1 k-points and 540 eV", "doubts": ["Some of these results are doubtful; see the notes after them."], "whole_molecule": {"held_by": "1 bond between its Hf and the face's O, 1 bond between its N and the face's Hf and 1 hydrogen bond between its N and the face's H", "shortest_distances_Å": {"its Hf to the face's O": 2.13, "its N to the face's Hf": 2.33, "its N to the face's H": 1.88}, "its_most_stretched_bond": "Hf–N, by 11%", "bader_charge_of_the_bound_molecule_e": 0.07, "binding_energy_eV": {"r²SCAN+rVV10": -2.19, "rev-vdW-DF2": -1.83, "optB88-vdW": -2.14, "HSE06-D3(BJ)": -2.18, "ωB97M-V": -2.24, "spread": "0.41 eV (19%)"}, "vibrations": "calculated", "desorption": {"log10_rate_constant_per_second": {"r²SCAN+rVV10": [-2.5, 2.2, 5.5], "rev-vdW-DF2": [1.7, 5.7, 8.3], "optB88-vdW": [-1.9, 2.7, 5.9], "HSE06-D3(BJ)": [-2.4, 2.3, 5.5], "ωB97M-V": [-3.2, 1.7, 5.0], "spread": [4.9, 4.0, 3.3]}}}, "fastest_reaction_by_r²SCAN+rVV10_at_250_C": {"equation": "O–H* + Hf(NMe₂)₄ → O–Hf(NMe₂)₃* + HNMe₂", "doubts": ["Some of these results are doubtful; see the notes after them."], "sort": "exchange of its NMe₂ with the face's O–H", "lengths_at_its_top_Å": {"O–H, parting": 1.1, "H–N, forming": 1.5, "Hf–O, forming": 2.56}, "desorption_barrier_of_the_by_product_eV": {"r²SCAN+rVV10": 1.08, "rev-vdW-DF2": 0.94, "optB88-vdW": 1.08, "HSE06-D3(BJ)": 0.92, "ωB97M-V": 1.17, "spread": "0.25 eV (23%)"}, "vibrations": "calculated and estimated", "notes_on_the_results": {"doubts": ["Another proposed path, which might be lower, came to nothing in DFT."]}}, "other_reactions": [{"equation": "Hf(NMe₂)₄ → HfC₈H₂₄N₄(H)*, with what it took from the face in brackets", "no_result": "DFT followed it, but its top, its product or its rate was unsound, so its values are left out. As calculated it wasn't clearly faster than those that are given, though it might be."}, {"equation": "Hf(NMe₂)₄ → Hf(NMe₂)₃* + NMe₂*", "no_result": "DFT followed it, but its top, its product or its rate was unsound, so its values are left out. As calculated it wasn't clearly faster than those that are given, though it might be."}], "notes_on_the_results": {"doubts": ["The face has rearranged under the bound molecule, in that 1 of its Hf–O bonds parted. The binding includes that, and no barrier to it was searched for."]}}, "Co(0001)": "It isn't given here."}, "inhibitor_on_the_clean_surfaces": {"Co(0001)": {"cell": "1.47 nm², 112 atoms before the gas, 3×3 k-points and 540 eV", "whole_molecule": {"held_by": "2 bonds between its O and the face's Co", "shortest_distances_Å": {"its O to the face's Co": 2.17}, "bader_charge_of_the_bound_molecule_e": -0.06, "binding_energy_eV": {"r²SCAN+rVV10": -1.5, "rev-vdW-DF2": -1.16, "optB88-vdW": -1.34, "spread": "0.34 eV (23%)"}, "vibrations": "calculated", "desorption": {"log10_rate_constant_per_second": {"r²SCAN+rVV10": [2.9, 6.2, 8.4], "rev-vdW-DF2": [6.9, 9.4, 11.1], "optB88-vdW": [4.9, 7.8, 9.7], "spread": [4.0, 3.2, 2.7]}}}, "fastest_reaction_by_r²SCAN+rVV10_at_250_C": {"equation": "Si(nPr)(OMe)₃ → C₆H₁₅O₃Si* + H*, by C–H scission", "doubts": ["Some of these results are doubtful; see the notes after them."], "sort": "scission of one of its C–H bonds", "lengths_at_its_top_Å": {"C–H, parting": 1.62}, "bader_charge_of_the_gas's_atoms_at_its_end_e": -0.79, "reaction_energy_eV": {"r²SCAN+rVV10": -1.45, "rev-vdW-DF2": -1.09, "optB88-vdW": -1.12, "spread": "0.36 eV (25%)"}, "vibrations": "calculated", "log10_prefactor_per_second_at_250_C": 12.6, "notes_on_the_results": {"doubts": ["By r²SCAN+rVV10 at 250 °C its H could return within a second, so its rate holds only if that H is carried off.", "Its reaction energy is that of a lower form of the product, to which no way was calculated."]}}, "other_reactions": [{"equation": "Si(nPr)(OMe)₃ → Si(nPr)(OMe)₂* + OMe*", "doubts": ["Some of these results are doubtful; see the notes after them."], "r²SCAN+rVV10": {"reaction_energy_eV": -1.76}, "notes_on_the_results": {"doubts": ["At 250 °C its product mostly falls back.", "Another proposed path, which might be lower, came to nothing in DFT.", "A stretch of its way has no located saddle, and a higher one may lie there.", "Its reaction energy is that of a lower form of the product, to which no way was calculated."]}}]}, "HfO₂": {"cell": "1.19 nm², 105 atoms before the gas, 1×1 k-points and 540 eV", "whole_molecule": {"held_by": "1 bond between its O and the face's Hf and 1 hydrogen bond between its O and the face's H", "shortest_distances_Å": {"its O to the face's Hf": 2.37, "its O to the face's H": 1.99}, "bader_charge_of_the_bound_molecule_e": 0.01, "binding_energy_eV": {"r²SCAN+rVV10": -1.54, "rev-vdW-DF2": -1.2, "optB88-vdW": -1.58, "HSE06-D3(BJ)": -1.63, "ωB97M-V": -1.67, "spread": "0.47 eV (31%)"}, "vibrations": "calculated", "desorption": {"log10_prefactor_per_second_at_250_C": 20.7, "log10_rate_constant_per_second": {"r²SCAN+rVV10": [3.7, 7.0, 9.2], "rev-vdW-DF2": [7.8, 10.3, 12.0], "optB88-vdW": [3.3, 6.7, 8.9], "HSE06-D3(BJ)": [2.7, 6.2, 8.5], "ωB97M-V": [2.2, 5.7, 8.1], "spread": [5.6, 4.6, 3.9]}}}, "fastest_reaction_by_r²SCAN+rVV10_at_250_C": {"equation": "O–H* + Si(nPr)(OMe)₃ → O–Si(nPr)(OMe)₂* + MeOH", "sort": "exchange of its OMe with the face's O–H", "lengths_at_its_top_Å": {"O–H, parting": 1.24, "Si–O, parting": 1.88, "H–O, forming": 1.19, "Si–O, forming": 1.64}, "reaction_energy_with_the_by_product_in_the_gas_eV": {"r²SCAN+rVV10": -0.8, "rev-vdW-DF2": -0.69, "optB88-vdW": -0.84, "HSE06-D3(BJ)": -0.94, "ωB97M-V": -0.83, "spread": "0.25 eV (31%)"}, "the_same_with_the_product_settled_to_a_lower_form_which_the_rates_do_not_use_eV": {"r²SCAN+rVV10": -1.09, "rev-vdW-DF2": -0.87, "optB88-vdW": -1.13, "HSE06-D3(BJ)": -1.22, "ωB97M-V": -1.2, "spread": "0.35 eV (32%)"}, "desorption_barrier_of_the_by_product_eV": {"r²SCAN+rVV10": 1.14, "rev-vdW-DF2": 1.02, "optB88-vdW": 1.12, "HSE06-D3(BJ)": 1.05, "ωB97M-V": 1.12, "spread": "0.12 eV (11%)"}, "vibrations": "calculated", "log10_prefactor_per_second_at_250_C": 10.9}, "other_reactions": [{"equation": "Si(nPr)(OMe)₃ → Si(nPr)(OMe)₂* + OMe*, with further changes of bonds", "r²SCAN+rVV10": {"reaction_energy_eV": -1.93}, "notes_on_the_results": {"doubts": ["At 250 °C its product mostly falls back.", "Bonds other than its own changed too, and the energies include that.", "A path with a saddle 0.19 eV lower was passed over, for its poorer product or its other stages."]}}]}}, "inhibitor_layers": {"Co(0001)": {"molecules_in_the_cell": 2, "molecules_per_nm2": 1.4, "height_Å": 5.5, "bonds_to_the_face": {"Si–Co": {"for_each_molecule": 2.0, "mean_Å": 2.49}, "C–Co": {"for_each_molecule": 4.0, "mean_Å": 2.08}, "O–Co": {"for_each_molecule": 1.0, "mean_Å": 2.17}}, "share_of_the_face_hidden_from_above": 0.7, "widest_opening_from_above_Å": 3.4, "widest_opening_with_one_missing_Å": 6.9}, "HfO₂": {"form": "a layer of SiC₅H₁₃O₂ from Si(nPr)(OMe)₃, held by Si–O bonds, in place of some of the face's H (Si(nPr)(OMe)₃ + H* → SiC₅H₁₃O₂* + CH₄O)", "molecules_in_the_cell": 3, "molecules_per_nm2": 2.5, "height_Å": 4.5, "bonds_to_the_face": {"Si–O": {"for_each_molecule": 1.0, "mean_Å": 1.61}, "O–Hf": {"for_each_molecule": 0.7, "mean_Å": 2.52}}, "hydrogen_bonds": {"the face's O–H to its O": {"for_each_molecule": 0.7, "mean_Å": 1.82}}, "share_of_the_face_hidden_from_above": 0.96, "widest_opening_from_above_Å": 1.4, "widest_opening_with_one_missing_Å": 4.1, "face's_protons_left_in_the_cell": {"O–H": 5}, "loss_by_heat": {"equation": "C₅H₁₃O₃Si* + H* → C₅H₁₄O₃Si", "doubts": ["Some of these results are doubtful; see the notes after them."], "note": "In r²SCAN+rVV10 its top is crossed far faster than this, and the rate is set by the escape of what leaves.", "reaction_energy_with_the_by_product_adsorbed_eV": {"r²SCAN+rVV10": 1.12, "rev-vdW-DF2": 0.99, "optB88-vdW": 1.06, "HSE06-D3(BJ)": 1.07, "ωB97M-V": 1.21, "spread": "0.22 eV (20%)"}, "reaction_energy_with_the_by_product_in_the_gas_eV": {"r²SCAN+rVV10": 2.25, "rev-vdW-DF2": 1.91, "optB88-vdW": 2.3, "HSE06-D3(BJ)": 2.2, "ωB97M-V": 2.36, "spread": "0.45 eV (20%)"}, "vibrations": "calculated", "log10_rate_per_molecule_per_second": {"r²SCAN+rVV10": [-3.9, 1.1, 4.4], "rev-vdW-DF2": [0.2, 4.3, 6.5], "optB88-vdW": [-4.5, 0.5, 3.9], "HSE06-D3(BJ)": [-3.2, 1.6, 4.8], "ωB97M-V": [-5.2, 0.0, 3.4], "spread": [5.4, 4.3, 3.1]}, "notes_on_the_results": {"doubts": ["A stretch of its way has no located saddle, and a higher one may lie there.", "The layer is crowded, in that its weakest molecule gains 0.5 eV less than a lone one in r²SCAN+rVV10. Any one molecule's loss can relieve that, so a fast loss may only thin the layer."]}}, "loss_by_H₂O": {"equation": "C₅H₁₃O₃Si* + H₂O → C₅H₁₄O₃Si + OH*", "doubts": ["Some of these results are doubtful; see the notes after them."], "reaction_energy_with_the_by_product_in_the_gas_eV": {"r²SCAN+rVV10": 0.92, "rev-vdW-DF2": 0.76, "optB88-vdW": 1.06, "HSE06-D3(BJ)": 0.99, "ωB97M-V": 1.02, "spread": "0.30 eV (33%)"}, "vibrations": "calculated", "log10_rate_per_molecule_per_second": {"r²SCAN+rVV10": [-0.5, -0.1, 0.2], "rev-vdW-DF2": [-1.5, -0.9, -0.6], "optB88-vdW": [-1.6, -0.5, -0.2], "HSE06-D3(BJ)": [-1.9, -1.3, -0.9], "ωB97M-V": [-1.8, -1.2, -0.7], "spread": [1.4, 1.2, 1.1]}, "notes_on_the_results": {"doubts": ["The layer is crowded, in that its weakest molecule gains 0.5 eV less than a lone one in r²SCAN+rVV10. Any one molecule's loss can relieve that, so a fast loss may only thin the layer."]}}}}, "precursor_on_a_full_layer": {"HfO₂": {"note": "These take the layer as given, though r²SCAN+rVV10 doesn't show it to stay at 250 or 350 °C.", "cell": "1.19 nm², with 165 atoms in the slab and its layer, 1×1 k-points and a cutoff of 540 eV", "not_searched": ["The clean face's reaction Hf(NMe₂)₄ → Hf(NMe₂)₃* + NMe₂* wasn't searched here."], "whole_molecule": {"held_by": "no bond or hydrogen bond, going by distances", "shortest_distances_Å": {"its Hf to an inhibitor's H": 3.48}, "height_of_its_Hf_above_the_undisturbed_layer's_highest_heavy_atom_Å": 2.2, "bader_charge_of_the_bound_molecule_e": 0.01, "binding_energy_eV": {"r²SCAN+rVV10": -0.69, "rev-vdW-DF2": -0.58, "optB88-vdW": -0.91, "HSE06-D3(BJ)": -0.7, "ωB97M-V": -0.78, "spread": "0.33 eV (48%)"}, "vibrations": "estimated", "desorption": {"log10_rate_constant_per_second": {"r²SCAN+rVV10": [12.2, "at once", "at once"], "rev-vdW-DF2": ["at once", "at once", "at once"], "optB88-vdW": [9.5, 11.4, 12.6], "HSE06-D3(BJ)": [12.1, "at once", "at once"], "ωB97M-V": [11.1, 12.6, "at once"]}}}, "fastest_reaction_by_r²SCAN+rVV10_at_250_C": {"equation": "Hf(NMe₂)₄ → HfC₈H₂₄N₄(H)*, with what it took from the face in brackets", "doubts": ["Some of these results are doubtful; see the notes after them."], "sort": "a reaction in which the face's O–H bond parts", "lengths_at_its_top_Å": {"O–H, parting": 1.23, "N–H, forming": 1.33}, "vibrations": "estimated", "log10_prefactor_per_second_at_250_C": 8.8, "notes_on_the_results": {"doubts": ["By r²SCAN+rVV10 at 250 °C its product mostly falls back, so its rate rests on the assumed further step, and would be higher if that is quicker.", "Its saddle wasn't followed down to the reactants and the products.", "Other bonds changed too, or an inhibitor was pushed up, and the energies include that."]}}, "other_reactions": [{"equation": "O–H* + Hf(NMe₂)₄ → O–Hf(NMe₂)₃* + HNMe₂", "doubts": ["Some of these results are doubtful; see the notes after them."], "r²SCAN+rVV10": {"reaction_energy_with_the_by_product_in_the_gas_eV": 0.44}, "notes_on_the_results": {"doubts": ["Its saddle wasn't followed down to the reactants and the products.", "Other bonds changed too, or an inhibitor was pushed up, and the energies include that."]}}]}}}